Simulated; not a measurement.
{"formula": "Cs2Gd2SeS3", "space_group": "P3m1", "property": "refractive index and optical absorption", "method": {"name": "r²SCAN+rVV10 by independent particles, moved to HSE06's gap, without excitons, local fields, phonons or spin–orbit coupling", "program": "dft", "known_error": "We have no test on magnets, and in our tests on 54 other crystals with direct gaps over 1.2 eV, it missed the refractive index measured below the gap by 3% on average."}, "notes": ["In a magnet one shift for all transitions is crude, and those within an ion's own shell, which colour many such crystals, are missing. r²SCAN+rVV10 misplaces the f levels of Gd, so the transitions from or to them are unreliable.", "The onsets share the error of HSE06's gap. In our tests on 150 semiconductors to which it gave 1 to 4 eV, HSE06 missed the measured gap by 0.3 eV on average, and was up to about 1 eV too narrow in ionic ones.", "The remaining notes are on the crystal's structure and ground state.", "The gap in r²SCAN+rVV10 is typically 20 to 30% too narrow, by our tests.", "r²SCAN+rVV10 can choose the wrong magnetic order, or give one to a crystal that really has none."], "caution": "Some of these results are doubtful; see the notes after them.", "values": {"refractive_index_at_long_wavelengths": 2.23, "electronic_permittivity": 4.99, "refractive_index_at_589_nm": 2.36, "refractive_index_at_589_nm_by_polarisation": {"across c": 2.39, "along c": 2.3}, "birefringence_at_long_wavelengths": 0.068, "birefringence_at_589_nm": 0.094, "abbe_number": null, "onset_of_direct_absorption_at_1_per_μm_eV": 3.3, "onset_above_band_gap_eV": 0.56, "onset_of_direct_absorption_at_10_per_μm_eV": 3.55, "direct_absorption_at_589_nm_per_μm": 0, "efficiency_of_an_ideal_solar_cell_0.5_μm_thick_by_direct_absorption_percent": 2.8}, "structure": {"cell": {"a": 4.14, "c": 16.174}, "sites": [["Cs", "1a", 0, 0, 0], ["Cs", "1b", "1/3", "2/3", 0.4927], ["Gd", "1c", "2/3", "1/3", 0.2462], ["Gd", "1c", "2/3", "1/3", 0.7539], ["Se", "1a", 0, 0, 0.6534], ["S", "1a", 0, 0, 0.3366], ["S", "1b", "1/3", "2/3", 0.1554], ["S", "1b", "1/3", "2/3", 0.8437]], "relaxed_in": "r²SCAN+rVV10", "starting_structure": "a calculated one from the Open Quantum Materials Database"}, "ground_state": {"method": "r²SCAN+rVV10", "program": "dft", "energy_above_hull_meV_per_atom": 3, "magnetic_order": "antiferromagnetic"}, "notes_on_the_results": {"notes": ["Every transition is moved up by 0.51 eV, which makes the least direct gap 2.74 eV, as in HSE06. That is also its band gap.", "The transition across r²SCAN+rVV10's least direct gap is weak: its Kane energy 2|p|²/m is 0.08 eV, as a mean over polarisations (0.11 across c and 0.00 along c). That is summed over the 2 transitions within about 0.03 eV of the lowest. The first transition at that point whose mean Kane energy is 1 eV or more lies 1.11 eV higher.", "Direct absorption that is under 1 per μm, but can still matter in a thick piece, begins at the least direct gap of 2.74 eV.", "Some polarisation reaches 1 per μm at 3.15 eV, and at 3.47 eV all of them do, a spread of 0.32 eV. By axis, it is first reached at 3.26 eV across c and 3.47 eV along c.", "Up to 10 eV, the mean ε₂, smoothed by 0.1 eV, has peaks of 5.2 at 4.3 eV and 7.6 at 7.6 eV.", "The mean index rises by 0.1106 from 656 to 486 nm, for an Abbe number of 12.3, which doesn't count, since the crystal absorbs at or near those wavelengths.", "Sunlight (AM1.5G) offers 3.6 mA/cm² above the band gap of 2.74 eV, of which a film 500 nm thick on a mirror, with no reflection at its front, absorbs 1.3. With only the radiative loss of a perfect absorber with that gap, a film's efficiency would be 2.8%.", "The order of its spins splits polarisations that the given structure makes alike, so the spread of the onsets is unsure, and the birefringence may owe something to that order."]}, "run_times": {"this_property": ["HSE06 single point with band energies (16 atoms, 18 k-points, bands at 6 k-points, spin-polarised): 91 s on 16 vCPUs (AMD EPYC).", "r²SCAN+rVV10 single point with independent-particle optics (16 atoms, 144 k-points, 221 bands, k·p interpolation between the k-points, spin-polarised): 2.6 min on 16 vCPUs (AMD EPYC).", "r²SCAN+rVV10 single point with independent-particle optics (16 atoms, 144 k-points, 1 k-point for the optics, 79 empty bands, spin-polarised): 2.3 min on 16 vCPUs (AMD EPYC).", "Together these used 1.7 vCPU-hours."]}}